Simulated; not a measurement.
{"formula": "W2Rh3Ir3", "space_group": "Pm", "property": "relaxed structure and formation energy", "method": {"name": "r²SCAN", "program": "dft", "known_error": "On alloys and other crystals with few anions or none in our tests, it missed measured formation enthalpies by 0.05 eV per atom and volumes by 1.5% on average. Its competing phases and elements may have used any of our builds. Put on one zero, their energies agreed within 0.13 meV per atom in nine of ten, but about one magnetic run in fifty ended in another state."}, "notes": ["A learned potential took the relaxation's first steps, and DFT finished it. No distortion of lower symmetry was looked for, except any that an order of spins or orbitals brings, so the crystal may be unstable against one.", "The values with spin–orbit coupling rest on a further run, with no atom moved. All the others leave it out.", "The hull is built from a list of measured and predicted phases of these elements, in the same method. Most of those were relaxed by a learned potential and then loosely by DFT, which in a few left the potential's cell as it was.", "In our tests the cohesive energies of 22 transition metals missed by 0.4 eV per atom on average, and a compound carries its elements' errors in proportion.", "The states at the Fermi level are averaged over about 0.1 eV.", "A label such as W1 counts that element's sites, in the structure's order.", "The formation energy is relative to bcc W, fcc Rh and fcc Ir."], "structure": {"cell": {"a": 5.478, "b": 4.371, "c": 5.486, "beta": 119.84}, "sites": [["W", "1a", 0, 0, 0], ["W", "1b", 0.3345, 0.5, 0.6716], ["Rh", "1a", 0.0027, 0, 0.5008], ["Rh", "1a", 0.5006, 0, 0.5011], ["Rh", "1b", 0.8361, 0.5, 0.1717], ["Ir", "1a", 0.5032, 0, 0.0035], ["Ir", "1b", 0.3371, 0.5, 0.1731], ["Ir", "1b", 0.8341, 0.5, 0.6699]], "relaxed_in": "r²SCAN", "before_relaxation": {"source": "a calculated one from the Open Quantum Materials Database", "space_group": "Pm", "cell": {"a": 5.518, "b": 4.403, "c": 5.525, "beta": 119.87}, "sites": [["W", "1a", 0, 0, 0], ["W", "1b", 0.3343, 0.5, 0.6704], ["Rh", "1a", 0.0028, 0, 0.5008], ["Rh", "1a", 0.5003, 0, 0.5009], ["Rh", "1b", 0.8355, 0.5, 0.1705], ["Ir", "1a", 0.5024, 0, 0.0022], ["Ir", "1b", 0.3366, 0.5, 0.1722], ["Ir", "1b", 0.8341, 0.5, 0.6698]]}}, "values": {"formation_energy_eV_per_atom": -0.334, "energy_above_hull_meV_per_atom": 1, "cohesive_energy_eV_per_atom": 7.04, "band_gap_eV": 0.0, "states_at_fermi_level_per_eV_per_atom": 0.64, "unenhanced_sommerfeld_coefficient_mJ_per_K2_per_mol_of_atoms": 1.51, "density_g_per_cm3": 18.26, "volume_Å3_per_atom": 14.24, "magnetic_order": "none", "formation_energy_with_spin_orbit_eV_per_atom": -0.33, "band_gap_with_spin_orbit_eV": 0.0, "states_at_fermi_level_with_spin_orbit_per_eV_per_atom": 0.64, "dimensions_of_bonding": 3, "is_polar": true, "nearest_neighbours_Å": {"Rh–Ir": 2.69, "Rh–Rh": 2.69, "W–Ir": 2.69}, "neighbours": {"W1 and W2": "6 Ir at 2.69 to 2.75 Å and 6 Rh at 2.70 to 2.75 Å [anticuboctahedron]", "Rh1": "4 Rh (2 at 2.69, 1 at 2.73 and 1 at 2.75 Å), 4 W (2 at 2.70, 1 at 2.74 and 1 at 2.75 Å) and 4 Ir (2 at 2.71, 1 at 2.74 and 1 at 2.76 Å) [anticuboctahedron]", "Rh2": "6 Ir at 2.69 to 2.75 Å, 4 W (2 at 2.71, 1 at 2.74 and 1 at 2.75 Å) and 2 Rh at 2.73 and 2.75 Å [anticuboctahedron]", "Rh3": "2 Rh at 2.69 Å, 6 Ir (2 at 2.70, 3 at 2.74 and 1 at 2.75 Å) and 4 W (2 at 2.70, 1 at 2.74 and 1 at 2.75 Å) [anticuboctahedron]", "Ir1 and Ir3": "4 W at 2.69 to 2.75 Å, 6 Rh at 2.70 to 2.76 Å and 2 Ir at 2.70 to 2.76 Å [anticuboctahedron]", "Ir2": "4 Rh (2 at 2.69 and 2 at 2.74 Å), 4 Ir (2 at 2.70, 1 at 2.73 and 1 at 2.76 Å) and 4 W (2 at 2.71 and 2 at 2.74 Å) [anticuboctahedron]"}, "shortest_distances_of_other_pairs_Å": {"W–W": 3.83}, "lowest_mixture_of_other_formulas": [{"formula": "WRhIr2", "space_group": "Ama2", "share_of_atoms": 0.5, "formation_energy_eV_per_atom": -0.35, "structure_is_from": "OQMD"}, {"formula": "WRh2Ir", "space_group": "Ama2", "share_of_atoms": 0.5, "formation_energy_eV_per_atom": -0.32, "structure_is_from": "OQMD"}], "energy_above_that_mixture_meV_per_atom": 1}, "notes_on_the_results": {"notes": ["Another structure of this formula, one from OQMD in space group Amm2, lies 4 meV per atom below the crystal, which counts as a tie, and has nearly the same volume.", "No lower state came from starting with parallel or opposed spins."]}, "run_times": {"relaxation_and_ground_state": ["The learned potential PET-MAD, first guess at the structure, which DFT may not use (8 atoms): 10 s on 4 vCPUs (AMD EPYC).", "r²SCAN single point, 9 runs (8 atoms): from 29 s (90 k-points, spin-polarised) to 68 s (288 k-points, spin-polarised, light settings) on 4 vCPUs (Intel Xeon), summing to 7.0 min.", "r²SCAN single point, 3 runs: from 17 s (16 atoms, 168 k-points, spin-polarised, light settings) to 22 s (8 atoms, 768 k-points) on 16 vCPUs, summing to 58 s.", "r²SCAN relaxation, 2 runs (8 atoms): 17 s (320 k-points, 5 steps) and 28 s (768 k-points, 3 steps) on 16 vCPUs (Intel Xeon).", "r²SCAN single point with band energies (8 atoms, 441 k-points, bands at 542 k-points): 42 s on 16 vCPUs (Intel Xeon).", "r²SCAN single point with density of states (8 atoms, 189 k-points, 1,512-point k-mesh for the density of states): 26 s on 16 vCPUs (Intel Xeon).", "r²SCAN+SOC single point with density of states (8 atoms, 189 k-points, 1,512-point k-mesh for the density of states): 84 s on 16 vCPUs (Intel Xeon).", "Together these used 96 vCPU-minutes."]}}